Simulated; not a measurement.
{"formula": "CsPbPdCl6", "space_group": "C2", "property": "refractive index and optical absorption", "method": {"name": "r²SCAN+rVV10 by independent particles, moved to HSE06's gap, without excitons, local fields, phonons or spin–orbit coupling", "program": "dft", "known_error": "We have no test on magnets, and in our tests on 54 other crystals with direct gaps over 1.2 eV, it missed the refractive index measured below the gap by 3% on average."}, "notes": ["Spin–orbit coupling, which is left out, may change the gap and this spectrum.", "The onsets share the error of HSE06's gap. In our one test on a magnet of a 4d or 5d metal HSE06's gap was about 2 eV wider than the measured one, and in 44 magnetic insulators of 3d metals it missed by 0.7 eV on average.", "Coordinates of k are in the reciprocal axes of the conventional cell.", "The remaining notes are on the crystal's structure and ground state.", "Without a U, the gap in r²SCAN+rVV10 of a compound with moments on an open d shell can be several times too narrow.", "r²SCAN+rVV10 can choose the wrong magnetic order, or give one to a crystal that really has none."], "caution": "Some of these results are doubtful; see the notes after them.", "values": {"refractive_index_at_long_wavelengths": 1.93, "electronic_permittivity": 3.73, "refractive_index_at_589_nm": 2.07, "refractive_index_at_589_nm_by_polarisation": {"at 8° from c": 2.05, "along b": 2.08, "nearly perpendicular to the bc plane": 2.09}, "birefringence_at_long_wavelengths": 0.06, "birefringence_at_589_nm": 0.04, "abbe_number": null, "onset_of_direct_absorption_at_1_per_μm_eV": 2.45, "onset_above_band_gap_eV": 0.42, "onset_of_direct_absorption_at_10_per_μm_eV": 3.15, "direct_absorption_at_589_nm_per_μm": 0, "efficiency_of_an_ideal_solar_cell_0.5_μm_thick_by_direct_absorption_percent": 10.5}, "structure": {"cell": {"a": 7.355, "b": 10.352, "c": 7.73, "beta": 96.18}, "sites": [["Cs", "2a", 0, 0, 0], ["Pb", "2b", 0, 0.6901, 0.5], ["Pd", "2b", 0, 0.301, 0.5], ["Cl", "4c", 0.1647, 0.4594, 0.6624], ["Cl", "4c", 0.1723, 0.1449, 0.6637], ["Cl", "4c", 0.2789, 0.7951, 0.7497]], "relaxed_in": "r²SCAN+rVV10", "starting_structure": "a calculated one from the Alexandria database"}, "ground_state": {"method": "r²SCAN+rVV10", "program": "dft", "energy_above_hull_meV_per_atom": 121, "magnetic_order": "ferromagnetic", "kind_of_order_is_decided_in_this_method": false}, "notes_on_the_results": {"notes": ["Every transition is moved up by 1.07 eV, which makes the least direct gap 2.11 eV, as in HSE06. The band gap in HSE06 is 2.03 eV, and without a phonon or the flip of a spin nothing is absorbed between the two.", "The transition across r²SCAN+rVV10's least direct gap, at a point near k = (0.03, 0.56, 0.48), is forbidden or nearly so: its Kane energy 2|p|²/m is under 0.01 eV. No transition at that point up to 3.0 eV higher has a mean Kane energy of 1 eV.", "Direct absorption that is under 1 per μm, but can still matter in a thick piece, begins at the least direct gap of 2.11 eV.", "Some polarisation reaches 1 per μm at 2.20 eV, and each has done so by 2.44 eV. But they don't all reach it at once until 3.03 eV.", "Up to 9 eV, the mean ε₂, smoothed by 0.1 eV, has peaks of 3.8 at 3.6 eV, 2.0 at 4.4 eV, 4.3 at 5.6 eV and 4.5 at 7.1 eV.", "The mean index rises by 0.1038 from 656 to 486 nm, for an Abbe number of 10.3, which doesn't count, since the crystal absorbs at or near those wavelengths.", "Sunlight (AM1.5G) offers 13.9 mA/cm² above the band gap of 2.03 eV, of which a film 500 nm thick on a mirror, with no reflection at its front, absorbs 6.6 by direct transitions. With only the radiative loss of a perfect absorber with that gap, a film's efficiency would be 10.5%. That is as uncertain as the absorption near the edge.", "The shift exceeds the gap that it corrects, so the strength of the absorption near the edge is uncertain. Where that absorption is strong, the index is uncertain too, even at long wavelengths. In a magnet one shift for all transitions is crude, and those within an ion's own shell, which colour many such crystals, are missing. With Pb, spin–orbit coupling could lower the edge by anything from almost nothing to about 1.2 eV, and no value from this spectrum is corrected for that. If p, d or f levels of Pb form a band edge, spin–orbit coupling mixes them, which can brighten a weak or forbidden transition, though not one that parity forbids, and can shrink the spread between polarisations.", "The remaining notes are on the crystal's structure and ground state.", "The crystal's relaxation moved far from the starting structure.", "The magnetic order is undecided, since the lowest states are too close to rank with confidence."]}, "run_times": {"this_property": ["HSE06 single point with band energies (9 atoms, 24 k-points, bands at 8 k-points, spin-polarised): 52 s on 16 vCPUs (Intel Xeon).", "r²SCAN+rVV10 single point with independent-particle optics (9 atoms, 180 k-points, 98 bands, k·p interpolation between the k-points, spin-polarised): 34 s on 16 vCPUs (AMD EPYC).", "r²SCAN+rVV10 single point with independent-particle optics (9 atoms, 180 k-points, 1 k-point for the optics, 21 empty bands, spin-polarised): 55 s on 16 vCPUs (Intel Xeon).", "Together these used 38 vCPU-minutes."]}}